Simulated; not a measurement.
{"material": "amorphous SiO₂/largely crystalline HfO₂ with an oxide layer of 75% Be and 25% Ga", "family": "dipole layers between amorphous silica and largely crystalline hafnia", "design": {"dopant": "Ga", "codopant": "Be", "share": 75}, "added_cations_1e14_per_cm2": {"Be": 5.44, "Ga": 1.81}, "method": "Learned potentials made this structure. NEP89 quenched the two films, and PET-MAD relaxed them, and then, with every mass set to 25 u, melted the middle of the stack at 5000 K, held it at 3200 K for 4.5 ps, cooled it to 1400 K in 9 ps and then to 100 K, and relaxed it. r²SCAN at 500 eV (PAW, Γ point, dipole correction) then relaxed it for up to 12 steps, towards 0.12 eV/Å. Atoms tagged 0 stayed where the potentials put them, and those tagged 2 moved as one body. The undoped stacks' and crystalline oxides' values were calculated beforehand in the DFT code, with the same PAW files. A threshold shift is the vacuum step of a blank, which is the same stack with a layer of HfO₂, less this stack's.", "check_against_measurements": "This method missed its check: for six elements, differences between mean shifts were 0.32 V off, where 0.25 was allowed and predicting no change gives 0.44. That supports a large change's direction, and not its size. The other quantities are unchecked. No measured shift was compared for Be. No measured shift was compared for Ga.", "limits": "There is no silicon channel, gate metal or fixed charge, and the layer was put at the interface by hand. The potentials have no explicit long-range electrostatics. PET-MAD's energies favour large dipoles more than r²SCAN's do, so it probably exaggerates differences between layers. The slab's free faces can set its gap. The melt's height is fixed by an assumed volume for each oxide, which the added thickness mostly repeats.", "note": "This is one small glass. Its step scatters from glass to glass by 0.6 to 1.2 V, depending on the layer, so only the mean of many is a prediction. A state's shares are as the DFT code divides it among the atoms, and another division would give other shares.", "zero_of_the_shifts": "The blank only adds HfO₂ to HfO₂, which should shift nothing, yet its vacuum step lies 0.26 ± 0.05 V from that of the stack with no layer, for an unknown cause. So the zero of these shifts is unsure by about that much, and those from the blank were mostly more negative than the measured ones.", "threshold_shift_of_all_cells_V": {"mean": 0.144, "standard_error": 0.078, "cells": 127, "mean_from_the_stack_with_no_layer": 0.412}, "r2SCAN": {"vacuum_step_hafnia_less_silica_eV": -1.717, "slab_gap_eV": 4.435, "highest_filled_state_shares": {"Si": 0.03, "O": 0.94, "Hf": 0.01, "Be": 0.02, "Ga": 0.0}, "lowest_empty_state_shares": {"Si": 0.0, "O": 0.4, "Hf": 0.6, "Be": 0.0, "Ga": 0.0}, "threshold_shift_V": 0.191, "largest_force_left_eV_per_angstrom": 0.083, "dopants": {"Be": {"effective_coordination_number": 3.49, "oxygen_bond_angstrom": 1.604, "share_of_its_oxygens_on_Si": 0.35, "share_of_its_oxygens_on_Hf": 0.65}, "Ga": {"effective_coordination_number": 3.9, "oxygen_bond_angstrom": 1.861, "share_of_its_oxygens_on_Si": 0.38, "share_of_its_oxygens_on_Hf": 0.62}}, "Si_O_Si_bridges": 43, "oxygens_on_one_Si": 10, "O_O_bonds": 0}, "structure_from_the_learned_potentials": {"cell_angstrom": [10.5, 10.5, 28.0], "elements": "Si Si O O Si O Si O Si Si O O O O O O Si O O Si O O Si O O O O O Si O O O O Si O O Si Si O O Si O Si Si O O Si Si O O O O O O Si O O O O O O O Si O O Si O Si Si O O Si O O O Hf Hf O Hf Hf O Hf Hf O O O O O O Hf O O O O O O O O O Hf Hf O O O Hf Hf O O O Hf O O O O Hf O Hf O O Hf Hf O Hf Hf Hf Hf O O O O O Hf O Hf O O O O O Hf O O O Hf Be O O Be Be Ga Be O O O O Ga O Be O Be O", "tags": "10101111000111100010000110110000000110011110001110101001110001100001000111221222111212212211122122212112111212222121112212112121112222112121112211111111111111111", "positions_angstrom": [[9.746, 6.587, 12.345], [3.743, 7.962, 6.331], [3.53, 0.728, 13.35], [6.683, 7.696, 8.226], [0.452, 10.215, 11.655], [1.26, 7.838, 9.652], [5.771, 8.303, 11.331], [2.68, 5.596, 9.343], [7.82, 4.75, 7.384], [2.595, 2.684, 7.661], [5.491, 1.182, 6.498], [10.347, 2.836, 13.035], [8.316, 6.42, 13.069], [4.79, 2.885, 12.719], [6.432, 8.216, 12.864], [7.615, 5.301, 8.903], [2.109, 6.927, 8.641], [10.08, 1.79, 8.497], [6.255, 6.902, 10.622], [6.416, 6.373, 9.111], [4.412, 10.348, 8.46], [3.906, 3.559, 7.98], [4.159, 0.345, 6.923], [10.09, 0.191, 12.942], [6.232, 9.591, 10.385], [9.396, 4.462, 7.221], [6.225, 0.728, 12.886], [4.528, 1.001, 10.88], [6.806, 7.455, 6.614], [1.114, 6.364, 7.509], [6.284, 1.548, 8.994], [2.072, 2.208, 9.097], [2.573, 7.153, 5.479], [4.028, 4.717, 9.101], [5.128, 5.672, 8.448], [0.168, 3.441, 10.486], [10.157, 8.132, 9.752], [6.64, 1.864, 7.428], [7.368, 5.939, 6.359], [2.663, 5.642, 15.466], [0.634, 3.791, 12.003], [0.011, 7.59, 13.396], [10.263, 1.486, 13.926], [9.496, 8.738, 6.686], [3.752, 9.564, 6.031], [1.523, 3.654, 6.987], [4.736, 1.269, 12.471], [0.607, 2.09, 9.713], [4.376, 4.339, 10.656], [0.493, 5.216, 5.291], [4.193, 8.393, 11.406], [6.892, 3.44, 7.151], [0.172, 5.284, 12.345], [9.544, 8.254, 8.248], [1.056, 6.641, 5.917], [9.542, 7.034, 10.788], [9.979, 9.507, 10.57], [8.923, 1.4, 14.82], [3.296, 7.754, 7.896], [2.926, 1.389, 6.77], [8.011, 1.134, 7.031], [2.251, 3.709, 12.143], [3.841, 4.059, 12.173], [10.473, 7.84, 5.734], [5.292, 7.533, 5.999], [9.605, 1.288, 7.003], [10.063, 10.273, 6.621], [5.392, 0.33, 9.692], [0.107, 3.94, 6.283], [7.954, 8.522, 6.144], [10.096, 2.412, 5.895], [7.367, 7.42, 13.955], [5.321, 0.588, 17.68], [6.165, 1.697, 15.599], [1.789, 4.059, 20.892], [8.509, 0.558, 22.274], [7.216, 0.367, 14.491], [4.507, 7.564, 20.698], [3.262, 0.56, 22.283], [5.923, 2.31, 21.173], [2.718, 7.609, 13.525], [2.062, 9.651, 16.804], [6.886, 2.134, 17.503], [9.76, 4.062, 20.688], [0.441, 2.388, 18.972], [9.759, 0.561, 20.691], [4.558, 2.314, 22.65], [5.332, 7.561, 17.18], [4.508, 0.564, 20.696], [0.676, 5.81, 21.173], [10.484, 9.249, 18.928], [8.043, 0.247, 17.452], [0.217, 4.064, 16.826], [9.757, 7.562, 20.688], [1.788, 7.562, 20.893], [8.285, 8.684, 14.649], [9.806, 2.313, 22.648], [7.366, 9.311, 22.697], [7.366, 5.806, 22.702], [1.466, 2.519, 16.672], [5.923, 9.31, 21.175], [1.017, 9.061, 15.131], [5.633, 9.214, 19.164], [2.116, 2.311, 22.709], [9.612, 7.381, 18.542], [9.76, 0.68, 18.604], [3.111, 5.893, 18.791], [2.117, 9.311, 22.708], [0.771, 0.643, 17.232], [3.261, 7.56, 22.285], [7.038, 0.56, 20.882], [4.508, 4.068, 20.698], [1.788, 0.56, 20.895], [5.71, 5.781, 19.009], [0.675, 2.31, 21.177], [7.731, 3.99, 17.121], [6.826, 5.928, 17.183], [2.366, 7.7, 17.306], [9.807, 9.307, 22.648], [8.512, 7.557, 22.274], [9.419, 4.032, 18.499], [7.365, 2.308, 22.696], [6.543, 9.26, 17.35], [4.014, 7.707, 18.635], [0.674, 9.31, 21.176], [1.688, 5.756, 17.274], [7.038, 4.06, 20.883], [8.373, 5.766, 18.7], [10.366, 6.982, 16.646], [0.914, 1.028, 10.879], [7.035, 7.558, 20.89], [3.261, 4.06, 22.284], [9.807, 5.808, 22.645], [8.511, 4.058, 22.272], [0.414, 5.778, 18.974], [3.349, 0.342, 15.92], [4.558, 5.811, 22.66], [7.95, 7.869, 17.522], [2.115, 5.811, 22.704], [4.385, 4.262, 18.611], [8.442, 2.273, 18.844], [5.661, 2.695, 18.991], [4.56, 9.313, 22.654], [5.921, 5.808, 21.181], [3.015, 8.478, 12.275], [2.671, 3.752, 17.675], [3.246, 9.66, 18.559], [2.845, 1.297, 14.594], [1.392, 8.438, 13.647], [9.977, 8.046, 15.173], [4.529, 0.004, 18.974], [1.127, 1.477, 14.806], [1.64, 9.297, 12.238], [4.02, 5.141, 13.438], [6.87, 6.532, 15.202], [3.999, 4.308, 15.26], [5.884, 9.755, 15.54], [4.948, 0.548, 16.106], [3.06, 2.772, 15.293], [3.058, 6.284, 14.078], [5.164, 4.569, 16.68]]}, "structure_after_r2SCAN": {"cell_angstrom": [10.5, 10.5, 28.0], "elements": "Si Si O O Si O Si O Si Si O O O O O O Si O O Si O O Si O O O O O Si O O O O Si O O Si Si O O Si O Si Si O O Si Si O O O O O O Si O O O O O O O Si O O Si O Si Si O O Si O O O Hf Hf O Hf Hf O Hf Hf O O O O O O Hf O O O O O O O O O Hf Hf O O O Hf Hf O O O Hf O O O O Hf O Hf O O Hf Hf O Hf Hf Hf Hf O O O O O Hf O Hf O O O O O Hf O O O Hf Be O O Be Be Ga Be O O O O Ga O Be O Be O", "tags": "10101111000111100010000110110000000110011110001110101001110001100001000111221222111212212211122122212112111212222121112212112121112222112121112211111111111111111", "positions_angstrom": [[9.58, 6.598, 12.243], [3.743, 7.962, 6.331], [3.384, 0.716, 13.247], [6.683, 7.696, 8.226], [0.314, 10.273, 11.589], [1.244, 7.812, 9.668], [5.608, 8.32, 11.25], [2.682, 5.599, 9.342], [7.82, 4.75, 7.384], [2.595, 2.684, 7.661], [5.491, 1.182, 6.498], [10.146, 2.864, 12.876], [8.13, 6.462, 12.933], [4.604, 2.906, 12.731], [6.203, 8.251, 12.796], [7.615, 5.301, 8.903], [2.109, 6.927, 8.641], [10.08, 1.79, 8.497], [6.164, 6.918, 10.601], [6.416, 6.373, 9.111], [4.412, 10.348, 8.46], [3.906, 3.559, 7.98], [4.159, 0.345, 6.923], [9.832, 0.21, 12.805], [6.144, 9.618, 10.382], [9.396, 4.462, 7.221], [6.09, 0.763, 12.751], [4.425, 1.081, 10.8], [6.806, 7.455, 6.614], [1.114, 6.364, 7.509], [6.284, 1.548, 8.994], [2.072, 2.208, 9.097], [2.573, 7.153, 5.479], [4.028, 4.717, 9.101], [5.128, 5.672, 8.448], [0.118, 3.529, 10.367], [10.144, 8.128, 9.726], [6.64, 1.864, 7.428], [7.368, 5.939, 6.359], [2.404, 5.633, 15.293], [0.496, 3.836, 11.913], [-0.171, 7.634, 13.254], [10.015, 1.519, 13.763], [9.496, 8.738, 6.686], [3.752, 9.564, 6.031], [1.523, 3.654, 6.987], [4.587, 1.305, 12.399], [0.594, 2.142, 9.688], [4.351, 4.312, 10.641], [0.493, 5.216, 5.291], [4.026, 8.409, 11.277], [6.892, 3.44, 7.151], [0.016, 5.308, 12.301], [9.544, 8.254, 8.248], [1.056, 6.641, 5.917], [9.436, 7.036, 10.69], [9.93, 9.529, 10.474], [8.691, 1.471, 14.68], [3.296, 7.754, 7.896], [2.926, 1.389, 6.77], [8.011, 1.134, 7.031], [2.114, 3.745, 12.062], [3.706, 4.08, 12.111], [10.473, 7.84, 5.734], [5.292, 7.533, 5.999], [9.605, 1.288, 7.003], [10.063, 10.273, 6.621], [5.351, 0.371, 9.684], [0.107, 3.94, 6.283], [7.954, 8.522, 6.144], [10.096, 2.412, 5.895], [7.16, 7.434, 13.821], [5.016, 0.582, 17.469], [5.874, 1.706, 15.394], [1.416, 4.069, 20.654], [8.136, 0.568, 22.036], [7.014, 0.373, 14.369], [4.134, 7.574, 20.46], [2.889, 0.57, 22.045], [5.55, 2.319, 20.935], [2.554, 7.656, 13.424], [1.762, 9.679, 16.649], [6.551, 2.151, 17.285], [9.387, 4.072, 20.45], [0.086, 2.4, 18.74], [9.386, 0.571, 20.453], [4.185, 2.323, 22.412], [5.009, 7.563, 16.931], [4.135, 0.574, 20.458], [0.303, 5.82, 20.935], [10.164, 9.257, 18.697], [7.723, 0.247, 17.173], [-0.087, 4.065, 16.59], [9.384, 7.571, 20.45], [1.415, 7.572, 20.655], [8.054, 8.709, 14.515], [9.433, 2.322, 22.41], [6.993, 9.321, 22.459], [6.993, 5.816, 22.464], [1.158, 2.526, 16.461], [5.55, 9.32, 20.937], [0.774, 9.099, 14.97], [5.302, 9.208, 18.934], [1.742, 2.32, 22.471], [9.29, 7.387, 18.318], [9.414, 0.681, 18.358], [2.778, 5.889, 18.56], [1.744, 9.321, 22.47], [0.441, 0.657, 17.021], [2.888, 7.57, 22.047], [6.665, 0.57, 20.644], [4.135, 4.077, 20.46], [1.415, 0.57, 20.657], [5.358, 5.815, 18.789], [0.302, 2.32, 20.939], [7.434, 3.991, 16.902], [6.528, 5.927, 16.992], [2.048, 7.707, 17.095], [9.434, 9.316, 22.41], [8.139, 7.566, 22.036], [9.093, 4.03, 18.256], [6.992, 2.318, 22.458], [6.212, 9.252, 17.123], [3.697, 7.691, 18.397], [0.301, 9.319, 20.938], [1.368, 5.763, 17.058], [6.665, 4.07, 20.645], [8.047, 5.769, 18.48], [10.069, 6.967, 16.438], [0.821, 1.113, 10.895], [6.662, 7.568, 20.652], [2.888, 4.07, 22.046], [9.434, 5.817, 22.407], [8.138, 4.067, 22.034], [0.074, 5.776, 18.751], [3.055, 0.364, 15.772], [4.185, 5.821, 22.422], [7.634, 7.886, 17.334], [1.742, 5.821, 22.466], [4.053, 4.265, 18.39], [8.105, 2.268, 18.611], [5.321, 2.697, 18.772], [4.187, 9.322, 22.416], [5.548, 5.818, 20.943], [2.874, 8.545, 12.194], [2.355, 3.724, 17.49], [2.93, 9.661, 18.376], [2.605, 1.298, 14.441], [1.214, 8.463, 13.528], [9.748, 8.083, 14.998], [4.214, -0.005, 18.748], [0.888, 1.461, 14.613], [1.501, 9.374, 12.19], [3.858, 5.205, 13.328], [6.646, 6.527, 15.037], [3.739, 4.292, 15.07], [5.591, 9.773, 15.321], [4.665, 0.548, 15.887], [2.774, 2.788, 15.106], [2.868, 6.32, 13.959], [4.885, 4.55, 16.493]]}, "run_times": ["melt and quench of 2 cells with the learned potential PET-MAD, 64 runs (161 atoms): 1,880 to 5,848 s each on 4 vCPUs (AMD EPYC, Intel Xeon).", "r²SCAN relaxation, 127 runs (161 atoms): 128 to 845 s each on 16 vCPUs (AMD EPYC, Intel Xeon).", "HSE06 single point, 4 runs (161 atoms): 317 to 617 s each on 16 vCPUs (AMD EPYC)."]}